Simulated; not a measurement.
{"formula": "LiTaF6", "space_group": "R-3", "property": "electronic permittivity and Born charges", "method": {"name": "HSE06 perturbation theory, with the ions held, on the structure from r²SCAN", "program": "dft", "known_error": "In our tests of HSE06 on 19 crystals without moments, the electronic permittivity was typically 2% from the measured one, and at worst 35% too low."}, "notes": ["The indices and the reflectance, at normal incidence, hold well below the gap and above the vibrations, and the polarisability is by Clausius and Mossotti's relation. A single permittivity is a mean over directions, and the single index and the reflectance follow from the mean electronic permittivity. The principal indices are listed lowest first, and the birefringence is their spread.", "Tensors have x along a and y in the plane of a and b, and a Born tensor is that of the atom at its site's listed position, with a row for each direction of the field.", "The structure's stability wasn't tested in HSE06.", "The values leave out spin–orbit coupling.", "The remaining notes are on the crystal's structure and ground state.", "The gap of a halide in r²SCAN is typically 25 to 35% too narrow, by our tests.", "With spin–orbit coupling a gap in r²SCAN is usually too narrow, so it needn't be nearer the real one than the gap without."], "structure": {"cell": {"a": 5.205, "c": 13.618}, "sites": [["Li", "3a", 0, 0, 0], ["Ta", "3b", 0, 0, 0.5], ["F", "18f", 0.0088, 0.4023, 0.2475]], "relaxed_in": "r²SCAN", "starting_structure": "a calculated one from the Materials Project"}, "values": {"electronic_permittivity": 2.07, "refractive_index": 1.44, "principal_refractive_indices": [1.437, 1.438, 1.438], "birefringence": 0.001, "reflectance_below_the_gap": 0.032, "electronic_polarisability_Å3_per_formula_unit": 6.66, "electronic_permittivity_tensor": [[2.07, 0, 0], [0, 2.07, 0], [0, 0, 2.06]], "born_charges_e": [{"site": "Li", "mean": 1.29, "tensor": [[1.26, -0.16, 0], [0.16, 1.26, 0], [0, 0, 1.35]]}, {"site": "Ta", "mean": 5.15, "tensor": [[5.18, 0.12, 0], [-0.12, 5.18, 0], [0, 0, 5.08]]}, {"site": "F", "mean": -1.07, "tensor": [[-1.05, -0.45, 0.47], [-0.46, -1.09, 0.47], [0.46, 0.47, -1.07]]}]}, "ground_state": {"method": "r²SCAN", "program": "dft", "energy_above_hull_meV_per_atom": 0, "magnetic_order": "none"}, "run_times": {"this_property": ["HSE06 single point (8 atoms, 3×3×3 k-mesh): 3 s on 16 vCPUs (AMD EPYC).", "HSE06 DFPT permittivity and Born charges with their ground state (8 atoms, 3×3×3 k-mesh, further k-points of its own for the field's response): 16 s on 16 vCPUs (AMD EPYC).", "Together these used 5.1 vCPU-minutes."]}}